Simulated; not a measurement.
{"formula": "TlMnSeF2", "space_group": "P4/mmm", "property": "plasma frequency and Fermi velocity", "method": {"name": "r²SCAN", "program": "The DFT code and BoltzTraP2 26.3.1", "known_error": "In our tests on 28 metals, its plasma frequencies missed the measured ones by 13% in the median and were mostly too high, most of all in the magnets Fe and FeSn, at 1.7 and 2.6 times the measured."}, "notes": ["BoltzTraP2 interpolated the bands from 1800 irreducible k-points. The sums over the Fermi surface are at 300 K, without spin–orbit coupling. The plasma frequency is Drude's, unscreened. All electrons are taken to have one mean free path λ, which isn't calculated. Correlations that make electrons heavier are left out.", "These are the figures of the magnetic order that is given, and can change much with that order.", "The remaining notes are on the crystal's structure and ground state.", "Without a U, r²SCAN can turn an insulating oxide or halide with moments into a metal.", "r²SCAN can give a metal moments that are too large, or that the real one lacks, and can choose the wrong order."], "caution": "Some of these results are doubtful; see the notes after them.", "values": {"plasma_frequency_eV": 5.16, "rms_fermi_velocity_1e5_m_per_s": 9.51, "resistivity_times_mean_free_path_1e-16_ohm_m2": 19.1, "lowest_plasma_frequency_eV": 0.16, "highest_plasma_frequency_eV": 6.32, "resistivity_times_mean_free_path_along_best_axis_1e-16_ohm_m2": 12.7, "resistivity_times_mean_free_path_along_worst_axis_1e-16_ohm_m2": null}, "structure": {"cell": {"a": 4.097, "c": 5.506}, "sites": [["Tl", "1a", 0, 0, 0], ["Mn", "1d", 0.5, 0.5, 0.5], ["Se", "1c", 0.5, 0.5, 0], ["F", "2e", 0, 0.5, 0.5]], "relaxed_in": "r²SCAN", "starting_structure": "a calculated one from the Alexandria database"}, "ground_state": {"method": "r²SCAN", "program": "dft", "energy_above_hull_meV_per_atom": 97, "magnetic_order": "antiferromagnetic"}, "notes_on_the_results": {"notes": ["The plasma frequency is 6.32 eV in the ab plane and 0.16 along c, with a root mean square of 5.16. On their own k-mesh, these sums have 0.21 states per eV and atom at the Fermi level.", "The resistivity times λ is 12.7 × 10⁻¹⁶ Ω m² in the ab plane and 12000 along c, with a harmonic mean of 19.1. A product of over 999 isn't given as a value, since it is only rough, and the k-mesh's noise can make it far too low.", "A plasma frequency under 0.2 eV may be mostly the k-mesh's noise.", "The remaining notes are on the crystal's structure and ground state.", "Against the structure on which the magnetic orders were first compared, the lowest one's relaxation strains the crystal by up to 1.9%."]}, "run_times": {"this_property": ["r²SCAN single point with band energies, 11 runs (10 atoms, 486 k-points, spin-polarised): from 10 s (bands at 50 k-points) to 60 s (bands at 600 k-points) on 16 vCPUs, summing to 6.6 min.", "BoltzTraP2, band interpolation and Boltzmann transport, 5 runs (10 atoms, 6 bands): from 8 s (702 irreducible k-points) to 24 s (1,800 irreducible k-points) on 4 vCPUs (AMD EPYC), summing to 60 s.", "Together these used 1.8 vCPU-hours."]}}